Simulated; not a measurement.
{"formula": "K2Li4AsP", "space_group": "Pmm2", "property": "effective masses", "method": {"name": "r²SCAN without spin–orbit coupling or phonons, as the bare bands' conductivity masses, averaged over each edge's carriers at 300 K", "program": "The DFT code and BoltzTraP2 26.3.1", "known_error": "In our tests against HSE06 with spin–orbit coupling, r²SCAN's mean masses were 8% off for the electrons of 12 semiconductors and 13% off for the holes of nine, which were mostly too light."}, "notes": ["A carrier's mass is the harmonic mean over directions.", "The distance to the next band is the least at one k-point, among the states within 0.1 eV of the edge.", "The remaining notes are on the crystal's structure and ground state.", "The gap in r²SCAN is typically 20 to 30% too narrow, by our tests."], "structure": {"cell": {"a": 4.381, "b": 6.604, "c": 6.213}, "sites": [["K", "1a", 0, 0, 0], ["K", "1d", 0.5, 0.5, 0.1963], ["Li", "2g", 0, 0.1909, 0.4978], ["Li", "2h", 0.5, 0.3007, 0.688], ["As", "1b", 0, 0.5, 0.7563], ["P", "1c", 0.5, 0, 0.4391]], "relaxed_in": "r²SCAN", "starting_structure": "a calculated one from the Open Quantum Materials Database"}, "values": {"electron_mass_mₑ": 0.32, "electron_masses_by_direction_mₑ": {"along b": 0.25, "along c": 0.31, "along a": 0.45}, "electron_density_of_states_mass_mₑ": 0.32, "effective_density_of_conduction_states_at_300_K_per_cm3": 4.5e+18, "conduction_bottom_at": "Γ", "distance_to_the_next_conduction_band_eV": 0.78, "hole_mass_mₑ": 0.61, "hole_masses_by_direction_mₑ": {"along a": 0.26, "along b": 1.0, "along c": 24}, "hole_density_of_states_mass_mₑ": 1.4, "effective_density_of_valence_states_at_300_K_per_cm3": 4.3e+19, "valence_top_at": "Γ", "distance_to_the_next_valence_band_eV": 0.44}, "ground_state": {"method": "r²SCAN", "program": "dft", "energy_above_hull_meV_per_atom": 5, "magnetic_order": "none"}, "run_times": {"this_property": ["r²SCAN single point with band energies, 2 runs (8 atoms, 54 k-points): 8 s (bands at 156 k-points) and 14 s (bands at 60 k-points) on 4 vCPUs.", "r²SCAN single point with band energies, 4 runs (8 atoms, 54 k-points): from 4 s (bands at 320 k-points) to 15 s (bands at 251 k-points) on 16 vCPUs, summing to 30 s.", "BoltzTraP2, band interpolation and Boltzmann transport (8 atoms, 3 bands, 695 irreducible k-points): 25 s on 4 vCPUs (Intel Xeon).", "Together these used 11 vCPU-minutes."]}}